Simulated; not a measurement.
{"formula": "CeCuSe2", "space_group": "P2_1/c", "property": "effective masses", "method": {"name": "r²SCAN without spin–orbit coupling or phonons, as the bare bands' conductivity masses, averaged over each edge's carriers at 300 K", "program": "The DFT code and BoltzTraP2 26.3.1"}, "notes": ["A carrier's mass is the harmonic mean over directions.", "The distance to the next band is the least at one k-point, among the states within 0.1 eV of the edge.", "A density-of-states mass is that of one band with both spins which would hold as many carriers.", "The moments are held in their order, which a real crystal may have lost at 300 K. Another order, even of nearly the same energy, can halve or double a heavy mass.", "The remaining notes are on the crystal's structure and ground state.", "r²SCAN leaves the 4f electron of trivalent Ce at the Fermi level, which can make an insulator a metal. A partly filled 4f shell has several states in r²SCAN, and a calculation can end in one that is up to 0.1 eV per atom above the lowest.", "Beside the open 4f shell of trivalent Ce, Eu or Yb, the gap in r²SCAN usually opens at the 4f levels, and was 4 to 8 times too narrow in our tests on five oxides.", "r²SCAN can choose the wrong magnetic order, or give one to a crystal that really has none."], "caution": "Some of these results are doubtful; see the notes after them.", "values": {"electron_mass_mₑ": 6.6, "electron_masses_by_direction_mₑ": {"along b": 4.9, "at 4° from c": 5.1, "at 4° from the normal to the bc plane": 18}, "electron_density_of_states_mass_mₑ": 4.0, "effective_density_of_conduction_states_at_300_K_per_cm3": 2e+20, "conduction_bottom_at": "Γ", "distance_to_the_next_conduction_band_of_its_spin_eV": 0.0, "distance_to_the_conduction_bottom_of_the_other_spin_eV": 0.17, "hole_mass_mₑ": 5.2, "hole_masses_by_direction_mₑ": {"at 18° from the normal to the ab plane": 2.4, "at 18° from a": 10, "along b": 15}, "hole_density_of_states_mass_mₑ": 2.5, "effective_density_of_valence_states_at_300_K_per_cm3": 1e+20, "valence_top_at": "Γ", "distance_to_the_next_valence_band_of_its_spin_eV": 0.0, "distance_to_the_valence_top_of_the_other_spin_eV": 0.49}, "structure": {"cell": {"a": 6.808, "b": 7.519, "c": 7.197, "beta": 97.25}, "sites": [["Ce", "4e", 0.1922, 0.0497, 0.3025], ["Cu", "4e", 0.4306, 0.6574, 0.4531], ["Se", "4e", 0.0883, 0.7244, 0.4979], ["Se", "4e", 0.4082, 0.1144, 0.721]], "relaxed_in": "r²SCAN", "starting_structure": "a measured one from the Crystallography Open Database"}, "ground_state": {"method": "r²SCAN", "program": "dft", "energy_above_hull_meV_per_atom": 0, "magnetic_order": "ferromagnetic", "kind_of_order_is_decided_in_this_method": false}, "notes_on_the_results": {"notes": ["The gap of these bands, 0.63 eV, is well under HSE06's, 1.66, so their edges may be other states than the real ones, or have other shapes.", "The conduction band may be cerium's 4f, which r²SCAN misplaces.", "The remaining notes are on the crystal's structure and ground state.", "The magnetic order is undecided, since the lowest states are too close to rank with confidence.", "The gap depends on the order: in r²SCAN and on the same k-points, another state, with opposed spins and no net moment, has a gap that is 0.12 eV wider."], "on_the_method": {"known_error": "We have no test on magnets or on bands as narrow as its electrons' and holes', whose masses depend strongly on the functional, and whose real carriers often hop as small polarons."}}, "run_times": {"this_property": ["r²SCAN single point with band energies, 6 runs (16 atoms, 120 k-points, spin-polarised): from 12 min (bands at 12 k-points) to 14 min (bands at 320 k-points) on 16 vCPUs (AMD EPYC), summing to 78 min.", "BoltzTraP2, band interpolation and Boltzmann transport (16 atoms, 20 bands, 469 irreducible k-points): 27 s on 4 vCPUs (AMD EPYC).", "Together these used 21 vCPU-hours."]}}